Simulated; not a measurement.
{"formula": "Zn8Se7S", "space_group": "F-43m", "property": "band gap under pressure", "method": {"name": "r²SCAN, from cells of slightly less and more volume with the shape and atoms relaxed, at 0 K", "program": "dft", "known_error": "In our tests of r²SCAN on nine mostly stiff crystals without moments, the gap's dE/d ln V was on average 1.0 eV from the measured one and its dE/dP 7 meV per GPa, though a soft crystal's error per GPa can be many times that."}, "notes": ["The remaining notes are on the crystal's structure and ground state.", "The gap in r²SCAN is typically 20 to 30% too narrow, by our tests."], "values": {"gap_slope_with_pressure_meV_per_GPa": 62.4, "gap_slope_with_log_volume_eV": -4.16, "least_direct_gap_slope_with_log_volume_eV": null, "hydrostatic_bulk_modulus_GPa": 66.6}, "structure": {"cell": {"a": 11.264}, "sites": [["Zn", "16e", 0.1252, 0.1252, 0.1252], ["Zn", "16e", 0.6216, 0.6216, 0.6216], ["Se", "4a", 0, 0, 0], ["Se", "24g", 0.5006, 0.25, 0.25], ["S", "4b", 0.5, 0.5, 0.5]], "relaxed_in": "r²SCAN", "starting_structure": "an ordered model of a disordered alloy, made by putting other elements into a structure from the Materials Project or the Crystallography Open Database and relaxing it with the learned potential PET-OMat"}, "ground_state": {"method": "r²SCAN", "program": "dft", "energy_above_hull_meV_per_atom": 5, "band_gap_eV": 1.91, "magnetic_order": "none"}, "notes_on_the_results": {"notes": ["With 2% less and more volume (steps of 0.02 in ln V), and the shape and atoms relaxed, the pressure changes by +1.39 and −1.27 GPa, which is a bulk modulus of 66.6 GPa.", "The r²SCAN gap changes by +84 meV when squeezed and by −83 meV when stretched, so dE/d ln V is −4.16 eV and dE/dP is 62.4 meV per GPa.", "The least direct gap is given no slope, since the cell folds the bands of a smaller one."]}, "run_times": {"this_property": ["r²SCAN relaxation in a fixed cell, 3 runs (16 atoms, 5×5×5 k-mesh): from 11 s (2 steps) to 16 s (3 steps) on 16 vCPUs (AMD EPYC), summing to 43 s.", "r²SCAN single point with band energies, 3 runs (16 atoms, 3×3×3 k-mesh, bands at 8 k-points): 8 to 12 s each on 4 vCPUs (AMD EPYC), summing to 32 s.", "Together these used 14 vCPU-minutes."]}}